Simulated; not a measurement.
{"formula": "As2Se3", "space_group": "P-1", "property": "doping limits", "method": {"name": "r²SCAN+rVV10 supercells of the charged native defects, at one k-point, corrected for their size, and set against HSE06's band edges", "program": "VASP 6.6.1, with our DFT code for the band edges and the permittivity, and pydefect 0.10.1 for the correction", "known_error": "Where two crystals' limits differed by 0.75 eV or more, the one with the lower value had reached the higher measured carrier density in 26 of 26 p-type pairs, mostly against three oxides, and 36 of 47 n-type ones, and in wide gaps the limits can be too hopeful by 0.7 eV or more."}, "notes": ["A limit is the Fermi level at which the first of these native defects costs nothing, and says nothing of whether a dopant dissolves or is shallow.", "The remaining notes are on the crystal's structure and ground state.", "The gap in r²SCAN+rVV10 is typically 20 to 30% too narrow, by our tests."], "structure": {"cell": {"a": 6.063, "b": 9.103, "c": 10.547, "alpha": 102.12, "beta": 102.63, "gamma": 89.73}, "sites": [["As", "2i", 0.0573, 0.1292, 0.1643], ["As", "2i", 0.1786, 0.8173, 0.3373], ["As", "2i", 0.3925, 0.6878, 0.6667], ["As", "2i", 0.3942, 0.3701, 0.8275], ["Se", "2i", 0.0545, 0.2848, 0.8804], ["Se", "2i", 0.0854, 0.0779, 0.3829], ["Se", "2i", 0.2316, 0.3792, 0.2438], ["Se", "2i", 0.2604, 0.4275, 0.6104], ["Se", "2i", 0.3219, 0.7824, 0.8853], ["Se", "2i", 0.4955, 0.881, 0.2551]], "relaxed_in": "r²SCAN+rVV10", "starting_structure": "a guess, made by putting other elements into another crystal's structure, and relaxing or resizing it with learned potentials"}, "values": {"host_band_gap_eV": 1.9, "p_type_limit_above_valence_band_eV": -0.48, "n_type_limit_below_conduction_band_eV": null, "growth_for_these_limits": "the best for each doping"}, "ground_state": {"method": "r²SCAN+rVV10", "program": "our DFT code", "energy_above_hull_meV_per_atom": 21, "magnetic_order": "none"}, "notes_on_the_results": {"notes": ["The limits are from vacancies of As and Se; interstitial As and Se; the antisites Se on As and As on Se. Of the sites of As and Se, only three each were calculated. Net charges are in brackets, with any spin. With its electrons paired, each is taken at its usual charges. Unpaired electrons are tried where one of those states has a level for them. A listed state needn't be the defect's stable one anywhere in the gap, and at a high charge may include carriers that the host traps beside it. The supercell has 60 atoms, and its images lie 11.0 Å apart. There, at one mean-value k-point, away from Γ, VASP relaxed 29 defect structures with PBEsol, and then, with r²SCAN+rVV10, each defect's best at each charge that it held. A relaxation stops, often at its first step in the second functional, once it is predicted to gain under 4 meV more in the first or 8 meV in the second, and that gain is counted. One that runs out of steps may have up to 50 meV left. The size correction (after Kumagai and Oba) uses a static permittivity of 7.2 to 10.2 by axis.", "Aligned by the mean electrostatic potential, HSE06's valence-band top lies 0.22 eV below r²SCAN+rVV10's, and its conduction-band bottom 0.27 eV above r²SCAN+rVV10's, whose gap is 1.41 eV with the supercell's settings. The chemical potentials are bounded by the crystal's competing phases, calculated in our DFT code with r²SCAN+rVV10 at 0 K. Any lower form of its own formula is ignored.", "p-type limit: −0.48 eV, counted from the valence-band top into the gap, and so inside the band. Only with the Fermi level there would interstitial As (3+) and Se on As (+) cost nothing. This is in the growth that favours p-type doping most, with chemical potentials, counted from the elements at 0 K, of −0.25 eV for As and −0.02 eV for Se.", "In that growth, with the Fermi level at the valence-band top, the formation energies, in the order in which the donors would pin it, are 1.45 eV for interstitial As (3+), 0.48 eV for Se on As (+), 1.21 eV for the Se vacancy (2+), 1.36 eV for interstitial As (2+, spin 1/2) and 1.23 eV for the Se vacancy (+, spin 1/2). Where a defect costs more at a greater charge, by these energies it never takes that charge with the Fermi level in the gap. Interstitial As (3+) has 3 Se at 2.48 to 2.55 Å, and one As atom has moved 1.0 Å away from it.", "n-type limit: not settled, since the whole cell rearranged around one form of the Se vacancy (2−), one form of the As vacancy (3−) and interstitial Se (2−), which might pin first. The structures that did settle put it at 0.13 eV or more, counted from the conduction-band bottom into the gap. With the Fermi level at that value, the As vacancy (3−) costs nothing. This is with chemical potentials, counted from the elements at 0 K, of −0.07 eV for As and −0.14 eV for Se, in equilibrium with solid As₄Se₄ from the Materials Project.", "In that growth, with the Fermi level at the conduction-band bottom, the formation energies, in the order in which the acceptors would pin it, are −0.38 eV for the As vacancy (3−), 0.02 eV for the As vacancy (2−, spin 1/2), 0.03 eV for As on Se (−), 0.22 eV for the Se vacancy (2−) and 0.57 eV for the Se vacancy (−, spin 1/2). Around the As vacancy (3−), its 3 nearest Se (at first 2.42 Å away) move by up to 0.5 Å outwards and 0.1 Å inwards.", "Interstitial As (5+) and interstitial As (4+) are left out, since each doesn't hold that charge here, and takes electrons from the valence band or from distant atoms. Whether a defect holds a charge was tested only in PBEsol or r²SCAN, so a state that is left out might be held with the Fermi level between r²SCAN's band edge and HSE06's. The p-type limit lies beyond r²SCAN's own band edge, so such a state could pin the Fermi level sooner.", "The remaining notes are on the crystal's structure and ground state.", "The crystal lies 21 meV per atom above another structure of this formula, a measured one (COD 9011471) in space group P2_1/c."]}, "run_times": {"this_property": ["Our DFT code, r²SCAN single point (20 atoms, 24 k-points): 25 s on 4 vCPUs (AMD EPYC).", "Our DFT code, r²SCAN single point (20 atoms, 72 k-points): 20 s on 16 vCPUs (AMD EPYC).", "Our DFT code, r²SCAN single point with band energies, 3 runs (20 atoms, 24 k-points): from 15 s (bands at 15 k-points) to 26 s (bands at 84 k-points) on 16 vCPUs (AMD EPYC), summing to 61 s.", "Our DFT code, HSE06 single point with band energies (20 atoms, 30 k-points, bands at 4 k-points): 6.8 min on 32 vCPUs (Intel Xeon).", "Our DFT code, r²SCAN single point with band energies (20 atoms, 45 k-points, bands at 4 k-points): 17 s on 16 vCPUs (Intel Xeon).", "Our DFT code, r²SCAN DFPT Γ-point phonons, permittivity and Born charges with their ground state (20 atoms, 36 k-points, further k-points of its own for the field's response): 4.5 min on 16 vCPUs (Intel Xeon).", "pydefect, finite-size charge corrections, 39 runs: 2 to 3 s each on 4 vCPUs, summing to 92 s.", "Its runs, timed or not, include those on the perfect crystal, and any on an element, but not those behind its hull of competing phases."]}}